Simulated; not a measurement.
{"formula": "Ti4MnRh", "space_group": "P4/mmm", "property": "magnetic ordering temperature, exchange couplings and magnons", "method": {"name": "r²SCAN linear response, with a classical Monte Carlo", "program": "The DFT code and UppASD 6.0.2"}, "notes": ["The spins are turned slightly, with all the electrons free to relax, and the energy is mapped on E = −Σ J e·e over pairs of unit vectors, so a positive J favours parallel spins.", "The Curie–Weiss temperature is much rougher than an ordering temperature, and can have the wrong sign where couplings compete.", "A coupling's neighbours are the number of such pairs that an atom of its first site has, on average.", "An element's sites are numbered as they come in the structure.", "The remaining notes are on the crystal's structure and ground state.", "r²SCAN can give a metal moments that are too large, or that the real one lacks, and can choose the wrong order."], "caution": "Some of these results are doubtful; see the notes after them.", "values": {"neel_temperature_K": 405, "mean_field_temperature_K": 580, "curie_weiss_temperature_K": 498, "model_keeps_the_order": true, "magnon_bandwidth_meV": 419, "mean_spins_with_what_they_induce_μB": {"Mn": 1.17}, "chief_couplings": [{"pair": "Mn–Mn", "distance_Å": 3.06, "neighbours": 4, "spins": "parallel", "J_meV": 29.7}, {"pair": "Mn–Mn", "distance_Å": 4.33, "neighbours": 4, "spins": "parallel", "J_meV": 6.7}, {"pair": "Mn–Mn", "distance_Å": 6.12, "neighbours": 4, "spins": "parallel", "J_meV": -4.9}, {"pair": "Mn–Mn", "distance_Å": 8.65, "neighbours": 4, "spins": "parallel", "J_meV": 1.4}, {"pair": "Mn–Mn", "distance_Å": 9.62, "neighbours": 2, "spins": "opposed", "J_meV": -1.1}, {"pair": "Mn–Mn", "distance_Å": 9.68, "neighbours": 8, "spins": "parallel", "J_meV": 1.3}]}, "structure": {"cell": {"a": 3.06, "c": 9.623}, "sites": [["Ti", "2g", 0, 0, 0.337], ["Ti", "2h", 0.5, 0.5, 0.1518], ["Mn", "1a", 0, 0, 0], ["Rh", "1d", 0.5, 0.5, 0.5]], "relaxed_in": "r²SCAN", "starting_structure": "a calculated one from the Open Quantum Materials Database"}, "ground_state": {"method": "r²SCAN", "program": "dft", "energy_above_hull_meV_per_atom": 59, "magnetic_order": "antiferromagnetic"}, "notes_on_the_results": {"notes": ["In this calculation it is a metal. The moments on Ti1 (0.20 μB) and Ti2 (0.43 μB) count as induced, and not as spins. Induced moments are by Hirshfeld's partitioning.", "All of one atom's couplings add up to: Mn +150 meV. In such a sum each counts as positive where it favours this order. The model fades them out between 12 and 24 Å, and each sum is of the faded ones, though the chief couplings are given whole. In the model, parallel spins lie 11 meV per spin above this order, with the structure held.", "In the model this order is stable against every small turn, so no spiral, canting or other order lies lower.", "Moments this small change their size as they turn, which the model leaves out, so the temperatures may be wrong by a factor of two or more.", "The magnons are from linear spin-wave theory without anisotropy, and long waves travel at 30 km/s. But the long waves depend too much on distant couplings for that to be given as a value. The higher magnons would be broadened by the electrons' spin flips. The model holds these small moments at a fixed size, so its magnons may be far off.", "The response is on a k-mesh of 768 points, with a smearing of 0.1 eV.", "A metal's distant couplings converge slowly. In our test on 142 metals of up to 16 atoms, by the force theorem, a k-mesh 1.5 times as fine, with the couplings faded out by 36 Å, changed the mean-field temperature by a median 1%. It changed those stiffnesses and magnon speeds that we would give as values by a median 3%, and one in ten by over 14%, and it reversed the order's stability against small turns in 9 of the metals."]}, "run_times": {"this_property": ["r²SCAN single point (12 atoms, 98 k-points, spin-polarised, light settings): 11 s on 4 vCPUs (AMD EPYC).", "r²SCAN single point with exchange couplings (12 atoms, 768 k-points, spin-polarised): 36 min on 16 vCPUs (Intel Xeon).", "UppASD, classical Heisenberg Monte Carlo temperature scan with the model's ground state and spin waves (2 spins and 652 couplings per cell, supercells of some thousands of spins): 7.3 min on 2 vCPUs (AMD EPYC).", "Together these used 9.9 vCPU-hours."]}}